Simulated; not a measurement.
{"formula": "Y5HfZn6", "space_group": "Immm", "property": "plasma frequency and Fermi velocity", "method": {"name": "r²SCAN", "program": "The DFT code and BoltzTraP2 26.3.1", "known_error": "In our tests on 28 metals, its plasma frequencies missed the measured ones by 13% in the median and were mostly too high, most of all in the magnets Fe and FeSn, at 1.7 and 2.6 times the measured."}, "notes": ["BoltzTraP2 interpolated the bands from 980 irreducible k-points. The sums over the Fermi surface are at 300 K, without spin–orbit coupling. The plasma frequency is Drude's, unscreened. All electrons are taken to have one mean free path λ, which isn't calculated. Correlations that make electrons heavier are left out.", "These are the figures of the magnetic order that is given, and can change much with that order."], "caution": "The crystal's structure or ground state is in some doubt; see the notes after the results.", "values": {"plasma_frequency_eV": 2.63, "rms_fermi_velocity_1e5_m_per_s": 2.95, "resistivity_times_mean_free_path_1e-16_ohm_m2": 23.4, "lowest_plasma_frequency_eV": 2.38, "highest_plasma_frequency_eV": 2.76, "resistivity_times_mean_free_path_along_best_axis_1e-16_ohm_m2": 21.5, "resistivity_times_mean_free_path_along_worst_axis_1e-16_ohm_m2": 26.1, "spin_polarisation_of_current_percent": -12}, "structure": {"cell": {"a": 4.969, "b": 6.981, "c": 14.958}, "sites": [["Y", "2a", 0, 0, 0], ["Y", "4i", 0, 0, 0.3244], ["Y", "4j", 0.5, 0, 0.162], ["Hf", "2d", 0.5, 0, 0.5], ["Zn", "4h", 0, 0.2164, 0.5], ["Zn", "8l", 0, 0.2693, 0.158]], "relaxed_in": "r²SCAN", "starting_structure": "a calculated one from the Alexandria database"}, "ground_state": {"method": "r²SCAN", "program": "dft", "energy_above_hull_meV_per_atom": 39, "magnetic_order": "ferromagnetic", "kind_of_order_is_decided_in_this_method": false}, "notes_on_the_results": {"notes": ["The plasma frequency is 2.76 eV along c, 2.74 along a and 2.38 along b, with a root mean square of 2.63.", "The resistivity times λ is 21.5 × 10⁻¹⁶ Ω m² along a, 23.2 along c and 26.1 along b, with a harmonic mean of 23.4.", "The mean plasma frequency is 1.75 eV for the majority spin and 1.97 eV for the minority spin, which add in squares. In these sums the two spins have 0.36 and 0.30 states per eV and atom, with root-mean-square velocities of 2.65 and 3.27 × 10⁵ m/s. With one relaxation time, the current's spin polarisation is 12%, in favour of the minority spin.", "The remaining notes are on the crystal's structure and ground state.", "The magnetic order is undecided, since no order with opposed spins was tried. DFT often gives a metal weak moments that the real one lacks, so this one's may not be real.", "The moments vanish in a run with spin–orbit coupling, so the magnetic order that is given may exist only without it."]}, "run_times": {"this_property": ["r²SCAN single point with band energies, 7 runs (12 atoms, 360 k-points, spin-polarised): from 30 s (bands at 65 k-points) to 1.9 min (bands at 980 k-points) on 16 vCPUs (AMD EPYC), summing to 7.5 min.", "BoltzTraP2, band interpolation and Boltzmann transport, 4 runs (12 atoms): from 5 s (14 bands, 65 irreducible k-points) to 11 s (15 bands, 980 irreducible k-points) on 4 vCPUs (AMD EPYC), summing to 30 s.", "Together these used 2.0 vCPU-hours."]}}